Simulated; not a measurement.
{"formula": "Li3Pb2PaS6", "space_group": "C2/m", "property": "band gap", "method": {"name": "HSE06, without phonons or spin–orbit coupling, but for the values that name the coupling", "program": "dft", "known_error": "In our three tests on gaps that end in an empty f level, HSE06 without spin–orbit coupling lay 0 to 1.1 eV above the measured optical gap."}, "notes": ["The change that spin–orbit coupling makes to the gap is from HSE06 made self-consistent with it.", "Coordinates of k are in the reciprocal axes of the conventional cell.", "The remaining notes are on the crystal's structure and ground state.", "Few compounds of Pa have been made, so a missing competing phase is likelier than usual."], "structure": {"cell": {"a": 7.004, "b": 12.561, "c": 6.555, "beta": 109.31}, "sites": [["Li", "2a", 0, 0, 0], ["Li", "4g", 0, 0.3662, 0], ["Pb", "4h", 0, 0.1725, 0.5], ["Pa", "2d", 0, 0.5, 0.5], ["S", "4i", 0.2647, 0, 0.7452], ["S", "8j", 0.2276, 0.3515, 0.7568]], "relaxed_in": "r²SCAN", "starting_structure": "a calculated one from the Alexandria database"}, "values": {"band_gap_eV": 2.35, "gap_type": "indirect", "valence_top_at": "zone-boundary point k = (0, 1, 0)", "conduction_bottom_at": "zone-boundary point k = (0, 1, 0.5)", "least_direct_gap_eV": 2.44, "least_direct_gap_at": "zone-boundary point k = (0, 1, 0)", "band_gap_with_spin_orbit_eV": 2.23, "least_direct_gap_with_spin_orbit_eV": 2.32}, "ground_state": {"method": "r²SCAN", "program": "dft", "energy_above_hull_meV_per_atom": 15, "band_gap_eV": 1.56, "band_gap_with_spin_orbit_eV": 1.42, "magnetic_order": "none"}, "run_times": {"this_property": ["HSE06 single point with band energies, 2 runs (12 atoms): 45 s (20 k-points, bands at 1 k-point) and 1.7 min (36 k-points, bands at 4 k-points) on 16 vCPUs (Intel Xeon).", "HSE06+SOC single point with band energies (12 atoms, 20 k-points, bands at 1 k-point): 4.5 min on 16 vCPUs (Intel Xeon).", "Together these used 1.8 vCPU-hours."]}}